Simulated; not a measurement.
{"material": "amorphous Pr₀.₈B₀.₂O₁.₅ on monolayer WS₂", "family": "amorphous insulators on monolayer channels", "design": {"channel": "WS2", "host": "Pr", "guest": "B", "share": 0.2, "nitrogen": 0}, "what": "one periodic stack of amorphous Pr₀.₈B₀.₂O₁.₅ and monolayer WS₂, with two interfaces", "formula": "Pr35W12B9H8O70S24", "method": "A stack is periodic, with one perfect trigonal prismatic sheet of 12 formula units between the two faces of a film of the insulator. The film was melted and quenched alone by the learned potential PET-MAD, with every mass set to 25 u, and four hydrogens on each face, which extra anions balance (two H₂O in an oxide). Restraints kept it within 21 Å, the anions apart, and each hydrogen on an anion near its face. That potential, with D3's dispersion, laid the sheet on the film and set the stack's height. Then r²SCAN+rVV10 relaxed its atoms for up to about eight steps at Γ, and r²SCAN at one other k-point lined up the sheet and the film's middle by the potentials at their atoms. The insulator's edges are medians over 6 cells of the glass alone, which PET-MAD quenched and r²SCAN relaxed. They are from PBE0 with 1/ε∞ of exact exchange, in one snapshot of PET-MAD's zero-point and 300 K vibrations. The sheet is cut from the 2H crystal, as r²SCAN+rVV10 relaxes that. Its edges are the free sheet's in HSE06, each moved as spin–orbit coupling moves r²SCAN's. The code is our DFT code, but for the crystal, the spin–orbit shifts and the glass's ε∞, which are VASP's.", "check_against_measurements": {"summary": "This method failed its check, against 20 barriers for holes by photoemission on MoS₂ and WS₂ of one or more layers. A change of insulator was 1.31 eV off (root mean square), where 0.5 was allowed and predicting no change gives 1.28. The values were 1.0 eV off, and the worst, one each of TiO₂ and ZnO, 2.5 eV. Three changes of channel on silica were 0.95 eV off, against 0.57. Six conduction edges by internal photoemission were from 0.4 eV too low to 1.4 eV too high. These figures are from before hydrogen was tethered to the anions in the melt. The channel's gap, which the barrier for electrons subtracts, is unchecked, as are the density, the permittivity and the bonds.", "properties": {}}, "known_limit": "Where our DFT code holds a lanthanide's 4f shell in the core, it uses pslibrary's PAW files with an added f projector. That projector was set by agreement with VASP, so a repeat in VASP isn't wholly independent.", "caveats": ["The barriers rest on the dipoles of the film's faces, which the potential and the assumed amount of hydrogen set, and the standard errors leave that out. The potential feels no long-range field, and nothing keeps a film unpolarised. So a stack's barriers are for the film's middle, between faces whose own can differ by 2 eV. An insulator that is grown on a sheet may meet it quite differently, and its screening of the sheet's gap isn't included.", "A stack has a gap if r²SCAN gives it over 0.3 eV at its one k-point. The others are averaged in, and the mean is unsound if they are the majority.", "The learned potential treated Pr as La. DFT has Pr with its 4f shell in the core, so the edges leave out any 4f levels.", "By our own rule, a cell is partly crystallised if its cations' strongest Bragg peak is over half a perfect crystal's. Glassy ones have 0.15 to 0.4 of it, and some lie between.", "The hybrid's gaps of these glasses can miss those of real films by about 2 eV either way. Silica's is 9.9 eV against a measured 8.9 (Afanas'ev and Stesmans, 2000).", "The quick quench leaves defects in some films, such as molecules of water, or silicon with under four anions."], "this_stack": {"electron_barrier_ev": 2.968, "hole_barrier_ev": 0.409, "r2scan_gap_at_one_k_point_ev": 1.375}, "mean_of_all_stacks": {"electron_barrier_ev": 3.317, "hole_barrier_ev": 0.06, "percent_with_a_gap": 100.0}, "partly_crystallised": false, "strongest_bragg_peak_of_the_cations": 0.232, "closest_pair_across_without_hydrogen": {"atoms": "S–O", "angstrom": 2.96}, "hydrogens_on_no_anion": 0, "oxygens_with_two_or_more_hydrogens": 0, "quench_ps": 15.0, "structure_from_learned_potential": {"lattice_angstrom": [[10.97, 0.0, 0.0], [-5.485, 9.5, 0.0], [0.0, 0.0, 25.836]], "sites_fractional": [["W", 0.1629, 0.6513, 0.0586], ["S", 0.8293, 0.3165, 0.0017], ["S", 0.8305, 0.3171, 0.1206], ["W", 0.3297, 0.9842, 0.0593], ["S", 0.9948, 0.6502, 0.9991], ["S", 0.9981, 0.6521, 0.1202], ["W", 0.1643, 0.1516, 0.0594], ["S", 0.8311, 0.8186, 0.9979], ["S", 0.8288, 0.8186, 0.1195], ["W", 0.3305, 0.4864, 0.0587], ["S", 0.9987, 0.1519, 0.9991], ["S", 0.9979, 0.1511, 0.1186], ["W", 0.4969, 0.8183, 0.0575], ["S", 0.1616, 0.4841, 0.9983], ["S", 0.1644, 0.4862, 0.1195], ["W", 0.4975, 0.319, 0.0597], ["S", 0.162, 0.9836, 0.9997], ["S", 0.1634, 0.9844, 0.12], ["W", 0.6635, 0.6518, 0.0584], ["S", 0.3303, 0.319, 0.9992], ["S", 0.3303, 0.3197, 0.1197], ["W", 0.8302, 0.9844, 0.0586], ["S", 0.4967, 0.6512, 0.997], ["S", 0.4971, 0.6532, 0.1186], ["W", 0.6624, 0.1497, 0.0599], ["S", 0.3285, 0.8187, 0.9974], ["S", 0.3302, 0.8172, 0.118], ["W", 0.8292, 0.4851, 0.0605], ["S", 0.4975, 0.1515, 0.9997], ["S", 0.4956, 0.151, 0.1202], ["W", 0.995, 0.8171, 0.0597], ["S", 0.6639, 0.4834, 0.9987], ["S", 0.6627, 0.4864, 0.1201], ["W", 0.9982, 0.3182, 0.0596], ["S", 0.6649, 0.9868, 0.9979], ["S", 0.6626, 0.9831, 0.1191], ["O", 0.2886, 0.4637, 0.5345], ["B", 0.4546, 0.9331, 0.8041], ["O", 0.9851, 0.9955, 0.4693], ["O", 0.7862, 0.5766, 0.4089], ["Pr", 0.5882, 0.4123, 0.466], ["O", 0.0637, 0.2164, 0.5923], ["Pr", 0.4884, 0.0884, 0.6974], ["Pr", 0.5174, 0.2347, 0.8298], ["O", 0.3178, 0.905, 0.4734], ["O", 0.3777, 0.9517, 0.8417], ["Pr", 0.0755, 0.4411, 0.5592], ["O", 0.9591, 0.5488, 0.7273], ["Pr", 0.7548, 0.7834, 0.4528], ["O", 0.584, 0.8988, 0.6741], ["O", 0.6092, 0.2231, 0.3352], ["O", 0.85, 0.6842, 0.5181], ["Pr", 0.6302, 0.8021, 0.3205], ["Pr", 0.975, 0.9625, 0.5582], ["Pr", 0.1937, 0.2754, 0.88], ["Pr", 0.2919, 0.4992, 0.441], ["O", 0.9763, 0.252, 0.8937], ["O", 0.3461, 0.7558, 0.4158], ["Pr", 0.0966, 0.0172, 0.7546], ["O", 0.5411, 0.4108, 0.5517], ["Pr", 0.542, 0.0685, 0.2546], ["O", 0.1734, 0.6523, 0.4832], ["O", 0.5036, 0.5411, 0.3393], ["B", 0.2758, 0.7689, 0.4578], ["Pr", 0.2531, 0.74, 0.322], ["O", 0.7967, 0.2601, 0.2796], ["Pr", 0.951, 0.3275, 0.7173], ["O", 0.7196, 0.8478, 0.8279], ["O", 0.4815, 0.1914, 0.4352], ["B", 0.7719, 0.2451, 0.5068], ["O", 0.2791, 0.8653, 0.6643], ["O", 0.2844, 0.5298, 0.7503], ["O", 0.7331, 0.8623, 0.5427], ["O", 0.129, 0.5035, 0.3611], ["O", 0.4175, 0.8009, 0.7854], ["O", 0.136, 0.2027, 0.6782], ["Pr", 0.5374, 0.0231, 0.4117], ["O", 0.0877, 0.6542, 0.8777], ["O", 0.5222, 0.0951, 0.5937], ["O", 0.8457, 0.8986, 0.2662], ["Pr", 0.0444, 0.3183, 0.3025], ["O", 0.7439, 0.2307, 0.67], ["B", 0.7485, 0.2592, 0.3283], ["O", 0.9012, 0.0339, 0.6452], ["O", 0.0824, 0.8116, 0.7927], ["B", 0.39, 0.5162, 0.3082], ["O", 0.5339, 0.6046, 0.4687], ["Pr", 0.798, 0.5942, 0.771], ["O", 0.0109, 0.7091, 0.3673], ["Pr", 0.0528, 0.9396, 0.3124], ["O", 0.7744, 0.3628, 0.4868], ["Pr", 0.6794, 0.0124, 0.5951], ["Pr", 0.5211, 0.6372, 0.5607], ["O", 0.84, 0.7826, 0.3623], ["O", 0.4382, 0.7893, 0.5797], ["O", 0.1044, 0.7885, 0.2659], ["O", 0.6208, 0.3736, 0.7557], ["O", 0.6968, 0.2298, 0.8735], ["Pr", 0.9652, 0.5014, 0.4229], ["O", 0.3369, 0.1343, 0.7519], ["O", 0.0482, 0.7951, 0.5737], ["O", 0.1229, 0.5357, 0.643], ["Pr", 0.1568, 0.8941, 0.8754], ["O", 0.3554, 0.8435, 0.2338], ["Pr", 0.419, 0.3867, 0.7249], ["O", 0.7317, 0.5175, 0.8605], ["B", 0.8123, 0.9876, 0.2431], ["O", 0.4959, 0.9264, 0.3277], ["O", 0.263, 0.5364, 0.8714], ["O", 0.8208, 0.2542, 0.5571], ["O", 0.7204, 0.1202, 0.4808], ["O", 0.3277, 0.151, 0.8992], ["O", 0.0246, 0.14, 0.3469], ["O", 0.3574, 0.1409, 0.261], ["O", 0.0417, 0.3573, 0.4655], ["O", 0.3219, 0.311, 0.4248], ["O", 0.3908, 0.3844, 0.8231], ["O", 0.9507, 0.385, 0.8054], ["Pr", 0.4123, 0.2722, 0.3432], ["O", 0.908, 0.7994, 0.7077], ["Pr", 0.6791, 0.3442, 0.6057], ["Pr", 0.3202, 0.2936, 0.5935], ["O", 0.9002, 0.5539, 0.5834], ["Pr", 0.2349, 0.0753, 0.4522], ["O", 0.8349, 0.2781, 0.3707], ["O", 0.9242, 0.1209, 0.2271], ["O", 0.29, 0.3795, 0.2968], ["O", 0.7001, 0.9276, 0.4006], ["O", 0.0811, 0.0527, 0.8418], ["O", 0.4711, 0.275, 0.6554], ["Pr", 0.3141, 0.9093, 0.5688], ["O", 0.3828, 0.6315, 0.2915], ["Pr", 0.9062, 0.4253, 0.8926], ["B", 0.8778, 0.6853, 0.3769], ["Pr", 0.1509, 0.6266, 0.7964], ["O", 0.8992, 0.1035, 0.7575], ["O", 0.2293, 0.0807, 0.546], ["Pr", 0.4739, 0.626, 0.8207], ["Pr", 0.04, 0.7052, 0.6629], ["O", 0.2506, 0.035, 0.3642], ["O", 0.6042, 0.632, 0.7484], ["B", 0.9286, 0.6713, 0.5554], ["Pr", 0.9182, 0.1409, 0.4249], ["Pr", 0.7461, 0.883, 0.7218], ["O", 0.4267, 0.523, 0.642], ["Pr", 0.3596, 0.6778, 0.6761], ["O", 0.5699, 0.0515, 0.7829], ["O", 0.6769, 0.957, 0.2416], ["B", 0.0324, 0.1535, 0.6416], ["Pr", 0.8034, 0.1125, 0.8379], ["H", 0.1611, 0.8128, 0.2348], ["H", 0.3397, 0.1829, 0.2313], ["H", 0.8866, 0.1657, 0.2053], ["H", 0.382, 0.7816, 0.2173], ["H", 0.7122, 0.5466, 0.8931], ["H", 0.3808, 0.1588, 0.93], ["H", 0.7992, 0.8509, 0.8449], ["H", 0.2365, 0.5832, 0.8969]]}, "structure_after_r2scan": {"lattice_angstrom": [[10.97, 0.0, 0.0], [-5.485, 9.5, 0.0], [0.0, 0.0, 25.836]], "sites_fractional": [["W", 0.1786, 0.608, 0.0622], ["S", 0.846, 0.2757, 0.0023], ["S", 0.8447, 0.2738, 0.1233], ["W", 0.345, 0.9405, 0.0624], ["S", 0.0108, 0.6076, 0.0024], ["S", 0.0128, 0.609, 0.1237], ["W", 0.1786, 0.1084, 0.0625], ["S", 0.8456, 0.7746, 0.0013], ["S", 0.8454, 0.7763, 0.123], ["W", 0.3455, 0.4434, 0.0634], ["S", 0.0139, 0.1098, 0.0009], ["S", 0.0123, 0.107, 0.1228], ["W", 0.5121, 0.7754, 0.0613], ["S", 0.1785, 0.4407, 0.0018], ["S", 0.1776, 0.4418, 0.1237], ["W", 0.5125, 0.2759, 0.0632], ["S", 0.178, 0.9409, 0.0018], ["S", 0.1788, 0.9415, 0.1234], ["W", 0.6789, 0.6087, 0.0625], ["S", 0.3462, 0.2786, 0.0033], ["S", 0.3448, 0.2753, 0.1238], ["W", 0.8462, 0.9424, 0.0614], ["S", 0.5117, 0.6076, 0.0015], ["S", 0.5132, 0.611, 0.1233], ["W", 0.6784, 0.1081, 0.062], ["S", 0.3443, 0.7744, 0.0008], ["S", 0.3458, 0.7739, 0.1222], ["W", 0.8447, 0.4416, 0.0634], ["S", 0.5111, 0.1091, 0.0018], ["S", 0.5119, 0.1073, 0.1234], ["W", 0.0116, 0.7749, 0.0627], ["S", 0.6787, 0.4414, 0.0019], ["S", 0.6786, 0.4427, 0.124], ["W", 0.0122, 0.2743, 0.0626], ["S", 0.6792, 0.9427, 0.0005], ["S", 0.679, 0.9413, 0.1219], ["O", 0.2799, 0.4751, 0.5347], ["B", 0.4432, 0.947, 0.804], ["O", 0.9809, 0.0065, 0.4663], ["O", 0.7791, 0.5857, 0.4119], ["Pr", 0.5781, 0.4247, 0.4653], ["O", 0.0535, 0.2256, 0.5894], ["Pr", 0.4868, 0.0983, 0.694], ["Pr", 0.4963, 0.2362, 0.8258], ["O", 0.3024, 0.915, 0.4733], ["O", 0.3726, 0.9741, 0.8421], ["Pr", 0.0618, 0.4447, 0.5579], ["O", 0.9546, 0.5548, 0.7289], ["Pr", 0.7489, 0.7944, 0.4529], ["O", 0.5754, 0.9104, 0.6738], ["O", 0.6099, 0.229, 0.3374], ["O", 0.8431, 0.701, 0.5206], ["Pr", 0.6259, 0.8127, 0.3203], ["Pr", 0.9698, 0.9706, 0.5556], ["Pr", 0.1848, 0.2817, 0.872], ["Pr", 0.2823, 0.5105, 0.4421], ["O", 0.9653, 0.2521, 0.8966], ["O", 0.3352, 0.7661, 0.4172], ["Pr", 0.0964, 0.0296, 0.7477], ["O", 0.5322, 0.423, 0.5505], ["Pr", 0.5356, 0.0775, 0.26], ["O", 0.1567, 0.6607, 0.4829], ["O", 0.5069, 0.5537, 0.3353], ["B", 0.2609, 0.7781, 0.4583], ["Pr", 0.2477, 0.749, 0.3241], ["O", 0.7936, 0.2724, 0.278], ["Pr", 0.9471, 0.3402, 0.7107], ["O", 0.6967, 0.8747, 0.8257], ["O", 0.4763, 0.2051, 0.4318], ["B", 0.7621, 0.255, 0.505], ["O", 0.2706, 0.872, 0.6618], ["O", 0.2905, 0.5469, 0.748], ["O", 0.7255, 0.8752, 0.5393], ["O", 0.131, 0.5184, 0.363], ["O", 0.4, 0.813, 0.7868], ["O", 0.128, 0.2026, 0.6735], ["Pr", 0.5241, 0.0264, 0.4136], ["O", 0.1057, 0.6668, 0.8773], ["O", 0.5146, 0.1042, 0.5914], ["O", 0.8489, 0.9177, 0.2634], ["Pr", 0.0449, 0.3302, 0.3051], ["O", 0.7375, 0.2428, 0.6675], ["B", 0.7493, 0.271, 0.3277], ["O", 0.8911, 0.037, 0.6404], ["O", 0.085, 0.8178, 0.7863], ["B", 0.3884, 0.5277, 0.3071], ["O", 0.5257, 0.6165, 0.4673], ["Pr", 0.8018, 0.6136, 0.7709], ["O", 0.0014, 0.7169, 0.3684], ["Pr", 0.0369, 0.9408, 0.3174], ["O", 0.7659, 0.3755, 0.4873], ["Pr", 0.6698, 0.0182, 0.5937], ["Pr", 0.5153, 0.6477, 0.5582], ["O", 0.8252, 0.7839, 0.3619], ["O", 0.4316, 0.7999, 0.5782], ["O", 0.1087, 0.8106, 0.2678], ["O", 0.6218, 0.3901, 0.7578], ["O", 0.695, 0.2643, 0.8695], ["Pr", 0.9564, 0.5082, 0.4231], ["O", 0.3369, 0.1491, 0.7494], ["O", 0.0427, 0.8068, 0.5754], ["O", 0.111, 0.535, 0.6437], ["Pr", 0.1408, 0.8961, 0.8677], ["O", 0.3516, 0.8539, 0.2331], ["Pr", 0.4311, 0.4072, 0.7225], ["O", 0.8112, 0.6078, 0.8646], ["B", 0.8107, 0.007, 0.244], ["O", 0.4862, 0.931, 0.3299], ["O", 0.264, 0.539, 0.8734], ["O", 0.81, 0.2583, 0.5551], ["O", 0.7108, 0.1334, 0.477], ["O", 0.3027, 0.1508, 0.8991], ["O", 0.0169, 0.1449, 0.3477], ["O", 0.4013, 0.1949, 0.2553], ["O", 0.0323, 0.366, 0.4657], ["O", 0.3215, 0.3276, 0.4238], ["O", 0.3937, 0.3979, 0.8216], ["O", 0.9576, 0.3899, 0.8064], ["Pr", 0.4138, 0.2836, 0.3437], ["O", 0.9068, 0.8118, 0.7059], ["Pr", 0.6682, 0.35, 0.6004], ["Pr", 0.3116, 0.3067, 0.5933], ["O", 0.8939, 0.5643, 0.584], ["Pr", 0.2323, 0.0932, 0.4514], ["O", 0.8432, 0.2973, 0.3682], ["O", 0.9138, 0.1457, 0.2282], ["O", 0.2866, 0.3908, 0.2968], ["O", 0.6933, 0.9366, 0.4001], ["O", 0.0712, 0.0614, 0.8338], ["O", 0.4687, 0.2873, 0.6533], ["Pr", 0.3049, 0.9211, 0.5686], ["O", 0.3793, 0.6438, 0.2917], ["Pr", 0.9136, 0.4378, 0.892], ["B", 0.8673, 0.691, 0.3785], ["Pr", 0.145, 0.6313, 0.7924], ["O", 0.8957, 0.1192, 0.7525], ["O", 0.2245, 0.0942, 0.5447], ["Pr", 0.4634, 0.6419, 0.8152], ["Pr", 0.0328, 0.7105, 0.6622], ["O", 0.2473, 0.0479, 0.3616], ["O", 0.6102, 0.6505, 0.7479], ["B", 0.9219, 0.6838, 0.5569], ["Pr", 0.9077, 0.1487, 0.4246], ["Pr", 0.7426, 0.8965, 0.72], ["O", 0.4277, 0.5368, 0.6403], ["Pr", 0.3548, 0.6891, 0.6711], ["O", 0.5598, 0.0623, 0.7817], ["O", 0.6727, 0.9707, 0.2434], ["B", 0.0225, 0.1573, 0.6375], ["Pr", 0.798, 0.1382, 0.8308], ["H", 0.1683, 0.8327, 0.2377], ["H", 0.3625, 0.2304, 0.2301], ["H", 0.8611, 0.1951, 0.225], ["H", 0.3856, 0.7906, 0.2253], ["H", 0.7295, 0.5825, 0.8854], ["H", 0.3635, 0.156, 0.927], ["H", 0.7731, 0.8688, 0.8419], ["H", 0.2255, 0.5937, 0.8888]]}, "definitions": "The barrier for holes is the channel's valence edge less the insulator's, and that for electrons is the insulator's conduction edge less the channel's. By our own rule, the glass's valence edge passes over one filled level for every 20 anions, which in oxides usually puts it 0.2 to 0.7 eV under the highest, and with nitrogen can put it further. Its conduction edge passes over up to as many empty levels that are spread over fewer than ten atoms.", "run_times": ["r²SCAN and HSE06 on the channel in our DFT code, 2 runs (3 to 12 atoms): 22 to 28 s each on 16 vCPUs (AMD EPYC, Intel Xeon).", "melt, quench and vibrations of the glass with PET-MAD, 6 runs (100 atoms): 1,497 to 2,666 s each on 4 vCPUs (AMD EPYC).", "r²SCAN relaxation of the glass in our DFT code, 6 runs (100 atoms): 175 to 558 s each on 16 vCPUs (AMD EPYC).", "levels of the glass in our DFT code, once with HSE06 and twice with dielectric-dependent PBE0, 6 runs (100 atoms): 219 to 493 s each on 16 vCPUs (AMD EPYC, Intel Xeon).", "melt and quench of the film with PET-MAD, 16 runs (122 atoms): 858 to 2,752 s each on 4 vCPUs (AMD EPYC, Intel Xeon).", "relaxation of the sheet on the film with PET-MAD and D3, 16 runs (158 atoms): 400 to 830 s each on 4 vCPUs (AMD EPYC).", "r²SCAN+rVV10 relaxation of the stack in our DFT code, 16 runs (158 atoms): 98 to 205 s each on 16 vCPUs (AMD EPYC, Intel Xeon)."]}